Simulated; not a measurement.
{"formula": "MgZn", "space_group": "Pnma", "property": "electric field gradients and quadrupole couplings", "method": {"name": "r²SCAN", "program": "dft", "known_error": "In our tests on 74 crystals, 83 quadrupole couplings of various elements lay typically 10% from the measured ones, and within 25% four times in five, though small ones can be far off."}, "notes": ["The gradients are for atoms at rest. Vzz is the tensor's principal value of largest size. A coupling is the size of eQVzz/h, for the isotope's tabulated quadrupole moment Q (Stone, IAEA, INDC(NDS)-0833, 2021)."], "caution": "Some of these results are doubtful; see the notes after them.", "structure": {"cell": {"a": 5.758, "b": 4.412, "c": 5.571}, "sites": [["Mg", "4c", 0.1444, 0.25, 0.1317], ["Zn", "4c", 0.0471, 0.25, 0.6305]], "relaxed_in": "r²SCAN", "starting_structure": "a calculated one from the Alexandria database"}, "values": {"sites": {"Mg": {"Vzz_1e21_V_per_m2": 0.66, "asymmetry": 0.48, "isotope": "25Mg", "quadrupole_coupling_size_MHz": 3.19, "highest_NQR_line_MHz": 0.92}, "Zn": {"Vzz_1e21_V_per_m2": 3.95, "asymmetry": 0.39, "Vzz_axis": "at 86° to its shortest bond (to Zn)", "isotope": "67Zn", "quadrupole_coupling_size_MHz": 11.6, "highest_NQR_line_MHz": 3.4}}}, "ground_state": {"method": "r²SCAN", "program": "dft", "energy_above_hull_meV_per_atom": 44, "magnetic_order": "none"}, "notes_on_the_results": {"notes": ["At Mg, a coarser mesh of k-points may change the gradient by up to a quarter, or by 0.04 × 10²¹ V/m² where it is small.", "The remaining notes are on the crystal's structure and ground state.", "Another structure of this formula, one built by analogy with a form of MgCo, in space group Fd-3m, lies 41 meV per atom below the crystal."]}, "run_times": {"this_property": ["r²SCAN single point with electric field gradients, 2 runs (8 atoms): 15 s (1,280 k-points) and 23 s (2,772 k-points) on 16 vCPUs (Intel Xeon)."]}}